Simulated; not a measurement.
{"formula": "MnNbRhSe4", "space_group": "Cm", "property": "plasma frequency and Fermi velocity", "method": {"name": "r²SCAN", "program": "The DFT code and BoltzTraP2 26.3.1", "known_error": "In our tests on 28 metals, its plasma frequencies missed the measured ones by 13% in the median and were mostly too high, most of all in the magnets Fe and FeSn, at 1.7 and 2.6 times the measured."}, "notes": ["BoltzTraP2 interpolated the bands from 1015 irreducible k-points. The sums over the Fermi surface are at 300 K, without spin–orbit coupling. The plasma frequency is Drude's, unscreened. All electrons are taken to have one mean free path λ, which isn't calculated. Correlations that make electrons heavier are left out.", "These are the figures of the magnetic order that is given, and can change much with that order.", "The remaining notes are on the crystal's structure and ground state.", "Without a U, r²SCAN can turn an insulating sulfide or selenide with moments into a metal, as r²SCAN did GaV₄S₈ in our tests, though most such metals had no gap in HSE06 either.", "r²SCAN can give a metal moments that are too large, or that the real one lacks, and can choose the wrong order."], "caution": "Some of these results are doubtful; see the notes after them.", "values": {"plasma_frequency_eV": 1.45, "rms_fermi_velocity_1e5_m_per_s": 2.53, "resistivity_times_mean_free_path_1e-16_ohm_m2": 62.3, "lowest_plasma_frequency_eV": 0.92, "highest_plasma_frequency_eV": 1.78, "resistivity_times_mean_free_path_along_best_axis_1e-16_ohm_m2": 39.3, "resistivity_times_mean_free_path_along_worst_axis_1e-16_ohm_m2": 136}, "structure": {"cell": {"a": 14.456, "b": 3.524, "c": 6.658, "beta": 121.27}, "sites": [["Mn", "2a", 0, 0, 0], ["Rh", "2a", 0.2249, 0, 0.3421], ["Nb", "2a", 0.7442, 0, 0.7038], ["Se", "2a", 0.0957, 0, 0.4897], ["Se", "2a", 0.3682, 0, 0.0306], ["Se", "2a", 0.64, 0, 1.0103], ["Se", "2a", 0.8618, 0, 0.5304]], "relaxed_in": "r²SCAN", "starting_structure": "a calculated one from the Open Quantum Materials Database"}, "ground_state": {"method": "r²SCAN", "program": "dft", "energy_above_hull_meV_per_atom": 84, "magnetic_order": "antiferromagnetic"}, "notes_on_the_results": {"notes": ["The plasma frequency is 1.78 eV along b, 1.52 at 9° from c and 0.92 at 9° from the normal to the bc plane, with a root mean square of 1.45. On their own k-mesh, these sums have 0.26 states per eV and atom at the Fermi level.", "The resistivity times λ is 39.3 × 10⁻¹⁶ Ω m² along b, 65.2 at 8° from c and 136 at 8° from the normal to the bc plane, with a harmonic mean of 62.3.", "In this method it has few carriers, whose number rests on a slight overlap of the bands, so these figures are only rough.", "The remaining notes are on the crystal's structure and ground state.", "The crystal's relaxation moved far from the starting structure."]}, "run_times": {"this_property": ["r²SCAN single point with band energies, 6 runs (14 atoms, 392 k-points, spin-polarised): from 2.1 min (bands at 148 k-points) to 3.5 min (bands at 507 k-points) on 16 vCPUs (AMD EPYC), summing to 18 min.", "BoltzTraP2, band interpolation and Boltzmann transport, 3 runs (14 atoms, 10 bands): from 4 s (148 irreducible k-points) to 5 s (1,015 irreducible k-points) on 4 vCPUs (AMD EPYC), summing to 13 s.", "Together these used 4.7 vCPU-hours."]}}